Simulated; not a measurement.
{"formula": "LaMg2TaN4", "space_group": "Pmn2_1", "property": "spin–orbit splittings at the band edges", "method": {"name": "r²SCAN with spin–orbit coupling", "program": "dft", "known_error": "In our tests on 11 semiconductors with no atom heavier than tellurium, r²SCAN's split-off energies were typically 5% under the measured ones (in Carrier and Wei, arXiv:cond-mat/0403409), while its gaps are usually too narrow, and its spin splittings have had only one test against measurement (Sakano et al., arXiv:1205.3005)."}, "notes": ["The bands, and so the gap, were made self-consistent with spin–orbit coupling, with no atom moved.", "Coordinates of k are in the reciprocal axes of the conventional cell.", "The remaining notes are on the crystal's structure and ground state.", "The gap in r²SCAN is typically 20 to 30% too narrow, by our tests."], "structure": {"cell": {"a": 7.399, "b": 5.925, "c": 5.478}, "sites": [["La", "2a", 0, 0.1785, 0], ["Mg", "4b", 0.2493, 0.3316, 0.4849], ["Ta", "2a", 0, 0.8061, 0.4801], ["N", "2a", 0, 0.1348, 0.5342], ["N", "2a", 0, 0.7853, 0.1264], ["N", "4b", 0.2159, 0.6612, 0.6066]], "relaxed_in": "r²SCAN", "starting_structure": "a calculated one from the Alexandria database"}, "values": {"r²SCAN_gap_without_the_coupling_eV": 2.77, "r²SCAN_gap_with_the_coupling_eV": 2.76, "valence_top_at": "zone-boundary point k = (0, 0.5, 0)", "conduction_bottom_at": "Γ", "valence_spin_splitting_meV": 0, "valence_spin_splitting_coefficient_α_eV_Å": 0.1, "conduction_spin_splitting_meV": 0, "conduction_spin_splitting_coefficient_α_eV_Å": "under 0.05"}, "ground_state": {"method": "r²SCAN", "program": "dft", "energy_above_hull_meV_per_atom": 15, "magnetic_order": "none"}, "notes_on_the_results": {"notes": ["Without the coupling, neither edge is a threefold level that lies clear of the other bands, so no split-off energy is given.", "Spins at the valence edge: the band's two branches lie within 1 meV of each other. Near the zone-boundary point k = (0, 0.5, 0) they part by 2αk, with a linear coefficient α of 0.10 eV Å along [1 0 0] and next to nothing across it. The spins keep mostly to one axis, along [0 1 0]. Their component along it makes up 99% of their squared length, with each direction of k weighted by its splitting squared. Rashba's pattern makes up 41% of the spins' squared length, with the same weights.", "Spins at the conduction edge: the band's two branches lie within 1 meV of each other. Near Γ they have no splitting that is linear in k, or one with a coefficient under 0.05 eV Å. The fit gives about 0.048, which is too small to be resolved here."]}, "run_times": {"this_property": ["r²SCAN+SOC single point with band energies (16 atoms, 36 k-points, with a search for the band edges over many further k-points): 44 s on 16 vCPUs (AMD EPYC)."]}}